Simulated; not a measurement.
{"formula": "TlGdOSe", "space_group": "P4/nmm", "property": "effective masses", "method": {"name": "r²SCAN+rVV10 without spin–orbit coupling or phonons, as the bare bands' conductivity masses, averaged over each edge's carriers at 300 K", "program": "The DFT code and BoltzTraP2 26.3.1", "known_error": "Our tests don't cover masses that fail their checks, or that are from a gap under 0.1 eV."}, "notes": ["The remaining notes are on the crystal's structure and ground state.", "Without spin–orbit coupling, a narrow gap in r²SCAN+rVV10 of a compound of Sb, Te, Hg or Tl can be too wide as well as too narrow.", "r²SCAN+rVV10 can choose the wrong magnetic order, or give one to a crystal that really has none."], "caution": "Some of these results are doubtful; see the notes after them.", "structure": {"origin_choice": 2, "cell": {"a": 3.841, "c": 12.041}, "sites": [["Tl", "2c", 0.25, 0.25, 0.3902], ["Gd", "2c", 0.25, 0.25, 0.097], ["O", "2a", 0.75, 0.25, 0], ["Se", "2c", 0.25, 0.25, 0.751]], "relaxed_in": "r²SCAN+rVV10", "starting_structure": "a calculated one from the Open Quantum Materials Database"}, "values": {"electron_mass_mₑ": null, "hole_mass_mₑ": null}, "ground_state": {"method": "r²SCAN+rVV10", "program": "dft", "energy_above_hull_meV_per_atom": 41, "magnetic_order": "antiferromagnetic"}, "notes_on_the_results": {"notes": ["Carrier masses, by BoltzTraP2 on the DFT code's bands in r²SCAN+rVV10 without spin–orbit coupling, whose gap is 1.06 eV. They are averaged over the carriers in all of a band edge's valleys at 300 K, with one relaxation time. Below, k is in the reciprocal axes of the conventional cell. The figures in these notes are only a guide, and aren't given as values.", "Electrons, whose edge lies at a point near k = (0.39, 0.39, 0): 0.50 mₑ in the ab plane and 8.16 along c, with a harmonic mean of 0.73. Their band comes within 0.02 eV of that edge at a point near k = (0.4, 0.4, 0). Their density-of-states mass, with all bands and valleys, is 3.15 mₑ. At the edge's own wavevector, the next band of its spin lies 0.51 eV higher. Among the states within 0.1 eV of the edge, that vertical distance falls to about 0.20 eV.", "Holes, whose edge lies at a point near k = (0.12, 0.12, 0.5): 0.52 mₑ in the ab plane and 2.49 along c, with a harmonic mean of 0.71. Their band comes within 0.02 eV of that edge at a point near k = (0.08, 0.08, 0). Their density-of-states mass, with all bands and valleys, is 2.15 mₑ. At the edge's own wavevector, the next band of its spin lies 0.69 eV lower. Among the states within 0.1 eV of the edge, that vertical distance falls to about 0.37 eV.", "The interpolation failed our checks on a uniform k-mesh of 288 points, so these masses are from one of 2,250, with any finer points near the band edges.", "These masses aren't settled, since they fail our usual checks: an interpolated band edge lies 43 meV from the calculated one.", "The remaining notes are on the crystal's structure and ground state.", "The crystal's relaxation began in space group C2 with 8 atoms in the primitive cell, and ended within 0.03 Å of the higher symmetry of space group P4/nmm."]}, "run_times": {"this_property": ["r²SCAN+rVV10 single point with band energies, 35 runs (8 atoms, 196 k-points, spin-polarised): from 32 s (bands at 148 k-points) to 2.1 min (bands at 772 k-points) on 16 vCPUs, summing to 42 min.", "BoltzTraP2, band interpolation and Boltzmann transport (8 atoms, 8 bands, 677 irreducible k-points): 9 s on 4 vCPUs (AMD EPYC).", "BoltzTraP2, band interpolation and Boltzmann transport, 2 runs (8 atoms, 8 bands): 40 s (1,979 irreducible k-points) and 5.0 min (5,489 irreducible k-points) on 32 vCPUs.", "Together these used 14 vCPU-hours."]}}